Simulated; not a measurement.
{"formula": "YIrSb", "space_group": "Pnma", "property": "Bader charges", "method": {"name": "r²SCAN, with Bader's analysis of the density", "program": "our DFT code", "known_error": "In our tests on over 100 crystals, our DFT code's and VASP's mean charges of an element differed by 0.01 e in the median, and by about 0.3 e at most, in perchlorates, where our DFT code's match a calculation with all the electrons."}, "notes": ["A Bader charge is not an oxidation state: in a salt it's usually smaller, and in an alloy it also counts how the atoms share the space.", "Our own script averages the atoms' charges, and gives any maximum of the density on a bond between two like atoms of a non-metal or metalloid to those atoms.", "Electrons between the atoms, as in an electride, count as an atom's unless the density has a maximum there.", "The values leave out spin–orbit coupling."], "values": {"mean_charges_e": {"Y": 1.73, "Ir": -1.62, "Sb": -0.11}, "mean_basin_volumes_Å3": {"Y": 15.2, "Ir": 26.1, "Sb": 22.4}}, "structure": {"cell": {"a": 7.18, "b": 4.496, "c": 7.886}, "sites": [["Y", "4c", 0.011, 0.25, 0.1942], ["Ir", "4c", 0.2936, 0.25, 0.9124], ["Sb", "4c", 0.1795, 0.25, 0.5894]], "relaxed_in": "r²SCAN", "starting_structure": "a calculated one, made by putting other elements into a structure from the Materials Project or the Crystallography Open Database and relaxing it with the learned potential PET-OMat"}, "ground_state": {"method": "r²SCAN", "program": "our DFT code", "energy_above_hull_meV_per_atom": 0, "magnetic_order": "none"}, "run_times": {"this_property": ["Our DFT code, r²SCAN single point with Bader charges (12 atoms, 360 k-points): 16 s on 16 vCPUs (AMD EPYC)."]}}